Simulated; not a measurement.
{"material": "amorphous WO₃", "defect": "Mn in place of W", "method": "These results are calculated by density functional theory, in the hybrid HSE06 unless a key names another functional. The film is modelled by 6 periodic cells, with no surface, which were chosen from 7 for a low energy and a wide gap. First the learned potential PET-MAD-S 1.6 quenched them from the melt at about 70 K/ps, with springs to keep hot anions from pairing. r²SCAN then aged each by keeping whichever of over 100 local disturbances lowered it, and r²SCAN+rVV10 relaxed it to zero stress. Plain r²SCAN then relaxed its atoms once more. Each site is a random W atom of a cell. The film only relaxes about the defect, and isn't melted or annealed with it, so an impurity that was there during growth may be bonded otherwise. Our plane-wave PAW DFT code relaxed each charge at fixed volume and spin, first in r²SCAN (500 eV) from distorted starts and from the neighbouring charges' structures, and then in HSE06 (450 eV) from the best of those, and at some sites also from the bond that two holes make in the cell with nothing added, at Γ. Spin–orbit coupling and zero-point motion are left out. Charged cells have Kumagai and Oba's correction, and vertical levels that of Gake et al., both in our own code, with the film's dielectric constants from perturbation theory in r²SCAN, at Γ in one to three of its cells. A carrier that is trapped away from the defect gets a point charge of its own, even in a neutral cell. Where such a neutral has one pair and no spin, the defect's point charge is shifted by the dipole of the ions' moves. With a distant carrier the correction is rough, and can be off by more than the error stated below.", "known_error": "In our tests, mostly on vacancies, H and main-group guests in oxides and nitrides, a site's thermodynamic level in HSE06 moved by 0.05 eV in VASP at the same structures (root mean square), by 0.2 in a cell four times as large, and by 0.2 with 60% more starts, which moved a mean of six sites by 0.1. Most hardly moved, and a few by 1 eV or more. Those starts moved HSE06's vertical levels by 0.4 eV, and formation energies in both HSE06 and r²SCAN by 0.2, apart from two sites in Si₃N₄. Where we compared them, HSE06's gaps of such cells lay from about 1.5 eV under measured ones (SiO₂ and AlN) to about 1 over (Nb₂O₅), so whether a level near an edge is in a real film's gap isn't settled.", "check_against_measurements": "In HSE06, eleven vertical levels in amorphous oxides were 0.9 eV from measured absorption, photoemission and detrapping energies (root mean square), which misses our bar of 0.6, though an absorption also has the attraction that these leave out. The error in a change was 1.2 eV, against 2.1 for predicting none. HSE06's thermodynamic levels in two silicate glasses failed against redox potentials in melts: under 80% of pairs were in order, and changes were worse than predicting none. A melt compensates each charge and these cells don't, and the errors follow the defect's charge, by about 1 eV for each unit.", "definitions": "A level is the Fermi level at which two relaxed charges are equal in energy, whatever barrier lies between them. A vertical level keeps the atoms of its first charge, and has no attraction between electron and hole. Each method's edges are its own highest filled and lowest empty levels of the same cell with nothing added. They can be tail states, and they and the film's own traps can lie on the miscoordinated atoms that a fast quench leaves. U is the level at which a charge gains an electron less that at which it loses one. It is given only at sites where every carrier is on or beside the defect, and the spin on the Mn changes in both steps with no bond between anions made or broken, so its mean needn't be the difference of the mean levels. A carrier counts as spread if under about half of it lies in a sphere of 15 atoms' volume. So small a cell can't hold a shallow, hydrogen-like state. A state with no unpaired electron is spin-restricted. Each method has its own state of each charge, which is the lowest that it found before any correction, except that one with a spread carrier has to be 0.7 eV lower to count, and one with a carrier trapped elsewhere 0.5 eV. Charges that weren't tried can be lower, as the film itself can trap further carriers. A bond is any contact within 0.45 Å of the covalent radii's sum that no third atom bridges at over 80°. But two cations, or two anions, that have two N or O neighbours in common count as bonded only if they share a filled orbital near the gap. Formation energies have the Fermi level at the method's own valence edge, and exchange atoms with δ-Mn and bcc W. They leave out what the glass itself gained, where undoing the defect shows a gain. If the Mn held all the change, its formal valence would be the charge plus 6.", "charges_tried": ["0", "−1", "−2", "−3", "−4"], "sites": 6, "levels": [{"charges": "0/−1", "above_valence_edge_in_hse06_ev": null, "below_conduction_edge_in_hse06_ev": null, "above_valence_edge_by_site_in_hse06_ev": [2.26, 1.46, null, null, 1.55, null], "above_valence_edge_where_all_carriers_are_on_or_beside_the_defect_in_hse06_ev": null, "above_valence_edge_in_r2scan_ev": null, "notes_on_hse06": ["At 2 of the 6 sites there is no value, as at charge 0 and −1 two holes may do better in the bond that they make in the cell with nothing added, which the search didn't settle.", "At 1 of the 6 sites there is no value, as at charge 0 two holes may do better in the bond that they make in the cell with nothing added, which the search didn't settle.", "At 1 of the 6 sites a carrier lies mainly on the film's atoms beyond the defect's first neighbours at charge 0 and −1, in a trap that the film has anyway or that the defect made."]}, {"charges": "−1/−2", "above_valence_edge_in_hse06_ev": null, "below_conduction_edge_in_hse06_ev": null, "above_valence_edge_by_site_in_hse06_ev": [1.76, 2.72, null, 1.55, null, null], "above_valence_edge_in_r2scan_ev": null, "notes_on_hse06": ["At 2 of the 6 sites there is no value, as at charge −1 two holes may do better in the bond that they make in the cell with nothing added, which the search didn't settle.", "At 1 of the 6 sites there is no value, as at charge −2 two holes may do better in the bond that they make in the cell with nothing added, which the search didn't settle."]}, {"charges": "−2/−3", "above_valence_edge_in_hse06_ev": null, "below_conduction_edge_in_hse06_ev": null, "above_valence_edge_by_site_in_hse06_ev": [2.17, 4.11, 1.98, 2.29, null, 1.58], "above_valence_edge_in_r2scan_ev": null, "notes_on_hse06": ["At 1 of the 6 sites it lies above the conduction edge, so charge −3 is at best metastable.", "At 1 of the 6 sites there is no value, as at charge −2 two holes may do better in the bond that they make in the cell with nothing added, which the search didn't settle."]}, {"charges": "−3/−4", "above_valence_edge_in_hse06_ev": {"mean": 3.13, "standard_deviation": 0.47, "sites": 6}, "below_conduction_edge_in_hse06_ev": {"mean": 0.64, "standard_deviation": 0.36, "sites": 6}, "above_valence_edge_by_site_in_hse06_ev": [3.42, 3.73, 2.8, 3.47, 2.73, 2.61], "above_valence_edge_where_all_carriers_are_on_or_beside_the_defect_in_hse06_ev": {"mean": 3.01, "standard_deviation": 0.41, "sites": 5}, "above_valence_edge_in_r2scan_ev": {"mean": 2.65, "standard_deviation": 0.4, "sites": 6}, "notes_on_hse06": ["At 1 of the 6 sites a carrier lies mainly on the film's atoms beyond the defect's first neighbours at charge −4, in a trap that the film has anyway or that the defect made."]}, {"charges": "0/−2", "above_valence_edge_in_hse06_ev": null, "below_conduction_edge_in_hse06_ev": null, "above_valence_edge_by_site_in_hse06_ev": [2.01, 2.09, null, null, null, null], "above_valence_edge_in_r2scan_ev": null, "notes_on_hse06": ["At 3 of the 6 sites there is no value, as at charge 0 two holes may do better in the bond that they make in the cell with nothing added, which the search didn't settle.", "At 1 of the 6 sites there is no value, as at charge −2 two holes may do better in the bond that they make in the cell with nothing added, which the search didn't settle."]}, {"charges": "−1/−3", "above_valence_edge_in_hse06_ev": null, "below_conduction_edge_in_hse06_ev": null, "above_valence_edge_by_site_in_hse06_ev": [1.97, 3.42, null, 1.92, 1.87, null], "above_valence_edge_where_all_carriers_are_on_or_beside_the_defect_in_hse06_ev": null, "above_valence_edge_in_r2scan_ev": null, "notes_on_hse06": ["At 2 of the 6 sites there is no value, as at charge −1 two holes may do better in the bond that they make in the cell with nothing added, which the search didn't settle.", "At 1 of the 6 sites a carrier lies mainly on the film's atoms beyond the defect's first neighbours at charge −1, in a trap that the film has anyway or that the defect made."]}, {"charges": "−2/−4", "above_valence_edge_in_hse06_ev": null, "below_conduction_edge_in_hse06_ev": null, "above_valence_edge_by_site_in_hse06_ev": [2.8, 3.92, 2.39, 2.88, null, 2.09], "above_valence_edge_where_all_carriers_are_on_or_beside_the_defect_in_hse06_ev": null, "above_valence_edge_in_r2scan_ev": null, "notes_on_hse06": ["At 1 of the 6 sites a carrier lies mainly on the film's atoms beyond the defect's first neighbours at charge −4, in a trap that the film has anyway or that the defect made.", "At 1 of the 6 sites there is no value, as at charge −2 two holes may do better in the bond that they make in the cell with nothing added, which the search didn't settle."]}], "vertical_levels": [{"from_charge": "0", "to_charge": "−1", "above_valence_edge_in_hse06_ev": null, "below_conduction_edge_in_hse06_ev": null, "above_valence_edge_by_site_in_hse06_ev": [3.86, 2.63, null, null, null, null], "notes_on_hse06": ["At 1 of the 6 sites it lies within the conduction band.", "At 4 of the 6 sites there is no value, as a carrier lay away from the defect, the orbital nearest the gap wasn't the defect's, the changed state wasn't found on it, a calculation failed, or a relaxed state is in doubt. Any mean leaves such sites out."]}, {"from_charge": "−1", "to_charge": "0", "above_valence_edge_in_hse06_ev": null, "below_conduction_edge_in_hse06_ev": null, "above_valence_edge_by_site_in_hse06_ev": [0.18, 0.34, null, 0.1, null, null], "notes_on_hse06": ["At 3 of the 6 sites there is no value, as a carrier lay away from the defect, the orbital nearest the gap wasn't the defect's, the changed state wasn't found on it, a calculation failed, or a relaxed state is in doubt. Any mean leaves such sites out."]}, {"from_charge": "−1", "to_charge": "−2", "above_valence_edge_in_hse06_ev": null, "below_conduction_edge_in_hse06_ev": null, "above_valence_edge_by_site_in_hse06_ev": [3.56, 3.81, null, 3.84, null, null], "notes_on_hse06": ["At 3 of the 6 sites there is no value, as a carrier lay away from the defect, the orbital nearest the gap wasn't the defect's, the changed state wasn't found on it, a calculation failed, or a relaxed state is in doubt. Any mean leaves such sites out."]}, {"from_charge": "−2", "to_charge": "−1", "above_valence_edge_in_hse06_ev": {"mean": 0.41, "standard_deviation": 0.47, "sites": 4}, "below_conduction_edge_in_hse06_ev": {"mean": 3.44, "standard_deviation": 0.42, "sites": 4}, "above_valence_edge_by_site_in_hse06_ev": [0.25, 1.11, null, 0.07, null, 0.22], "notes_on_hse06": ["At 2 of the 6 sites there is no value, as a carrier lay away from the defect, the orbital nearest the gap wasn't the defect's, the changed state wasn't found on it, a calculation failed, or a relaxed state is in doubt. Any mean leaves such sites out."]}, {"from_charge": "−2", "to_charge": "−3", "above_valence_edge_in_hse06_ev": null, "below_conduction_edge_in_hse06_ev": null, "above_valence_edge_by_site_in_hse06_ev": [null, null, null, 4.25, null, 3.63], "notes_on_hse06": ["At 4 of the 6 sites there is no value, as a carrier lay away from the defect, the orbital nearest the gap wasn't the defect's, the changed state wasn't found on it, a calculation failed, or a relaxed state is in doubt. Any mean leaves such sites out.", "At 1 of the 6 sites it lies within the conduction band."]}, {"from_charge": "−3", "to_charge": "−2", "above_valence_edge_in_hse06_ev": {"mean": 1.0, "standard_deviation": 1.21, "sites": 5}, "below_conduction_edge_in_hse06_ev": {"mean": 2.8, "standard_deviation": 1.13, "sites": 5}, "above_valence_edge_by_site_in_hse06_ev": [0.43, 3.15, null, 0.7, 0.42, 0.31], "notes_on_hse06": ["At 1 of the 6 sites there is no value, as a carrier lay away from the defect, the orbital nearest the gap wasn't the defect's, the changed state wasn't found on it, a calculation failed, or a relaxed state is in doubt. Any mean leaves such sites out."]}, {"from_charge": "−3", "to_charge": "−4", "above_valence_edge_in_hse06_ev": {"mean": 4.43, "standard_deviation": 0.08, "sites": 2}, "below_conduction_edge_in_hse06_ev": {"mean": -0.75, "standard_deviation": 0.2, "sites": 2}, "above_valence_edge_by_site_in_hse06_ev": [null, null, null, null, 4.48, 4.37], "notes_on_hse06": ["At 4 of the 6 sites there is no value, as a carrier lay away from the defect, the orbital nearest the gap wasn't the defect's, the changed state wasn't found on it, or a calculation failed. Any mean leaves such sites out.", "At 2 of the 6 sites it lies within the conduction band."]}, {"from_charge": "−4", "to_charge": "−3", "above_valence_edge_in_hse06_ev": {"mean": 1.52, "standard_deviation": 0.35, "sites": 5}, "below_conduction_edge_in_hse06_ev": {"mean": 2.22, "standard_deviation": 0.26, "sites": 5}, "above_valence_edge_by_site_in_hse06_ev": [1.92, null, 1.18, 1.86, 1.37, 1.24], "notes_on_hse06": ["At 1 of the 6 sites there is no value, as a carrier lay away from the defect, the orbital nearest the gap wasn't the defect's, the changed state wasn't found on it, or a calculation failed. Any mean leaves such sites out."]}], "u_by_charge_in_hse06_ev": {"−1": null, "−2": null, "−3": null}, "states_in_hse06": [{"charge": "0", "sites_by_where_its_carriers_lie": null, "sites_where_it_is_the_lowest_of_the_charges_tried_somewhere_in_the_gap": 2, "sites_where_the_lowest_charge_is_unknown_as_one_has_no_energy": 4, "sites_by_unpaired_electrons": null, "sites_by_element_with_most_spin": null, "sites_with_a_new_bond_between_anions": null, "spin_on_the_added_Mn_where_the_state_has_unpaired_electrons": null, "bonds_of_the_added_Mn": null, "formation_energy_in_r2scan_ev": null}, {"charge": "−1", "sites_by_where_its_carriers_lie": null, "sites_where_it_is_the_lowest_of_the_charges_tried_somewhere_in_the_gap": 1, "sites_where_the_lowest_charge_is_unknown_as_one_has_no_energy": 4, "sites_by_unpaired_electrons": null, "sites_by_element_with_most_spin": null, "sites_with_a_new_bond_between_anions": null, "spin_on_the_added_Mn_where_the_state_has_unpaired_electrons": null, "bonds_of_the_added_Mn": null, "formation_energy_in_r2scan_ev": null}, {"charge": "−2", "sites_by_where_its_carriers_lie": null, "sites_where_it_is_the_lowest_of_the_charges_tried_somewhere_in_the_gap": 2, "sites_where_the_lowest_charge_is_unknown_as_one_has_no_energy": 4, "sites_by_unpaired_electrons": null, "sites_by_element_with_most_spin": null, "spin_on_the_added_Mn_where_the_state_has_unpaired_electrons": null, "bonds_of_the_added_Mn": null, "formation_energy_in_r2scan_ev": null}, {"charge": "−3", "sites_by_where_its_carriers_lie": {"on or beside the defect": 6}, "sites_where_it_is_the_lowest_of_the_charges_tried_somewhere_in_the_gap": 1, "sites_where_the_lowest_charge_is_unknown_as_one_has_no_energy": 4, "sites_by_unpaired_electrons": {"4": 6}, "sites_by_element_with_most_spin": {"Mn": 6}, "spin_on_the_added_Mn_where_the_state_has_unpaired_electrons": {"mean": 3.73, "standard_deviation": 0.03, "sites": 6}, "bonds_of_the_added_Mn": {"O": {"mean_number": 4.7, "mean_length_angstrom": 1.94}}, "formation_energy_in_r2scan_ev": null}, {"charge": "−4", "sites_by_where_its_carriers_lie": {"on or beside the defect": 5, "some trapped elsewhere in the film": 1}, "sites_where_it_is_the_lowest_of_the_charges_tried_somewhere_in_the_gap": 2, "sites_where_the_lowest_charge_is_unknown_as_one_has_no_energy": 4, "sites_by_unpaired_electrons": {"5": 5, "3": 1}, "sites_by_element_with_most_spin": {"Mn": 6}, "the_guests_spin_and_bonds_are_of": "the 5 of these sites with no carrier elsewhere", "spin_on_the_added_Mn_where_the_state_has_unpaired_electrons": {"mean": 4.61, "standard_deviation": 0.03, "sites": 5}, "bonds_of_the_added_Mn": {"O": {"mean_number": 5.0, "mean_length_angstrom": 2.11}}, "formation_energy_in_r2scan_ev": null}], "film": {"cells": 6, "atoms_in_a_cell": {"O": 81, "W": 27}, "atoms_of_all_its_cells_by_number_of_bonds_in_r2scan": {"O": {"1": 110, "2": 355, "3": 20, "4": 1}, "W": {"4": 9, "5": 70, "6": 83}}, "density_in_r2scan_rvv10_g_per_cm3": 5.28, "static_dielectric_constant_in_r2scan": 15.91, "electronic_dielectric_constant_in_r2scan": 3.56, "gap_in_hse06_ev": 3.77, "gap_in_r2scan_ev": 2.71, "cells_found_to_trap_one_hole_stably_with_nothing_added_in_hse06": "6 of 6", "level_of_that_hole_above_valence_edge_in_hse06_ev": {"mean": 0.99, "standard_deviation": 0.1, "sites": 6}, "cells_found_to_trap_one_electron_stably_with_nothing_added_in_hse06": "6 of 6", "level_of_that_electron_above_valence_edge_in_hse06_ev": {"mean": 3.38, "standard_deviation": 0.18, "sites": 6}}, "run_times": ["a batch of r²SCAN relaxations in our DFT code, 202 runs (108 atoms): 14 to 1,113 s each on 16 vCPUs (AMD EPYC, Intel Xeon).", "a batch of HSE06 relaxations in our DFT code, 58 runs (108 atoms): 72 to 4,653 s each on 16 vCPUs (AMD EPYC, Intel Xeon).", "a batch of HSE06 single points in our DFT code, 6 runs (108 atoms): 340 to 4,775 s each on 16 vCPUs (AMD EPYC).", "a further HSE06 relaxation in our DFT code, 7 runs (108 atoms): 57 to 440 s each on 16 vCPUs (Intel Xeon).", "a further HSE06 relaxation in our DFT code, 4 runs (108 atoms): 1,256 to 2,675 s each on 8 vCPUs (Intel Xeon).", "a further r²SCAN relaxation in our DFT code, 4 runs (108 atoms): 366 to 448 s each on 8 vCPUs (Intel Xeon).", "a further r²SCAN relaxation in our DFT code: 158 s on 16 vCPUs (Intel Xeon)."]}